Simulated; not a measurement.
{"formula": "Co4SnSe8", "space_group": "F-43m", "property": "phonon spectrum", "method": {"name": "harmonic phonons by finite displacements in r²SCAN", "program": "The DFT code for the forces and phonopy 4.13 for the interpolation, with our own scripts for the force constants and sums", "known_error": "In our tests of r²SCAN on insulators without moments, the highest optical frequency at Γ, without any longitudinal shift, was typically 1.3% from the measured one (91 crystals) and the entropy at 298 K 1.2% (62), with nine in ten within about 6 and 4%, but one soft polar mode was 30% too low."}, "notes": ["The force constants are from frozen waves at 3 distinct wavevectors, on a superlattice that is at least 14 Å across.", "The LO–TO splitting is from Born charges and ε∞ found by perturbation theory with r²SCAN.", "The sums over the modes are given whether or not the crystal survives to each temperature, and leave out anharmonicity and thermal expansion.", "An instability between the calculated wavevectors could be missed, as could a weak one to a uniform strain.", "The Debye temperature is that of a Debye spectrum with the same mean frequency, and can lie far from the usual one, which rests on the sound waves.", "The dispersion's lines are in the reciprocal axes of the conventional cell, and run from Γ up to the wave that doubles the primitive cell. A point with * is interpolated, which is least sure for the lowest branches, and can make a real mode imaginary. At ζ = 0 the longitudinal modes have their shift for that direction.", "The values leave out spin–orbit coupling.", "The remaining notes are on the crystal's structure and ground state.", "With spin–orbit coupling a gap in r²SCAN is usually too narrow, so it needn't be nearer the real one than the gap without."], "structure": {"cell": {"a": 10.283}, "sites": [["Co", "16e", 0.3809, 0.3809, 0.3809], ["Sn", "4a", 0, 0, 0], ["Se", "16e", 0.1432, 0.1432, 0.1432], ["Se", "16e", 0.6081, 0.6081, 0.6081]], "relaxed_in": "r²SCAN", "starting_structure": "a calculated one from the Alexandria database"}, "values": {"has_imaginary_modes": false, "highest_frequency_cm-1": 293, "optical_frequencies_at_gamma_cm-1": [94, 94, 94, 103, 103, 103, 135, 135, 135, 143, 143, 143, 153, 153, 174, 174, 190, 190, 190, 203, 242, 242, 242, 242, 259, 259, 260, 260, 260, 273, 273, 273, 280, 280, 280, 293], "frequencies_at_zone_boundary_cm-1": {"L": [45, 45, 76, 76, 92, 93, 114, 119, 119, 130, 130, 132, 145, 149, 149, 158, 158, 167, 167, 173, 184, 184, 203, 213, 241, 241, 256, 256, 256, 256, 260, 260, 265, 265, 276, 276, 276, 286, 290], "X": [65, 65, 74, 74, 90, 118, 118, 121, 122, 122, 124, 127, 133, 155, 157, 157, 157, 163, 168, 169, 181, 181, 202, 212, 242, 242, 255, 255, 255, 257, 258, 258, 263, 269, 269, 274, 274, 285, 288]}, "dispersion_cm-1": {"(ζ, 0, 0)": {"ζ = 0": [0, 0, 0, 94, 94, 94, 103, 103, 103, 135, 135, 135, 143, 143, 143, 153, 153, 174, 174, 190, 190, 190, 203, 242, 242, 242, 242, 259, 259, 260, 260, 260, 273, 273, 275, 280, 280, 281, 293], "ζ = 1/2*": [40, 40, 60, 87, 87, 102, 106, 106, 111, 133, 133, 134, 142, 149, 149, 154, 155, 168, 173, 180, 186, 186, 203, 222, 242, 242, 254, 257, 258, 258, 258, 259, 271, 271, 271, 277, 277, 282, 291], "ζ = 1": [65, 65, 74, 74, 90, 118, 118, 121, 122, 122, 124, 127, 133, 155, 157, 157, 157, 163, 168, 169, 181, 181, 202, 212, 242, 242, 255, 255, 255, 257, 258, 258, 263, 269, 269, 274, 274, 285, 288]}, "(ζ, ζ, 0)": {"ζ = 0": [0, 0, 0, 94, 94, 94, 103, 103, 103, 135, 135, 135, 143, 143, 143, 153, 153, 174, 174, 190, 190, 190, 203, 242, 242, 242, 242, 259, 259, 260, 260, 260, 273, 273, 275, 280, 280, 281, 293], "ζ = 1/2*": [43, 58, 77, 78, 93, 100, 101, 109, 120, 127, 134, 143, 144, 147, 148, 157, 158, 165, 169, 173, 183, 184, 203, 214, 241, 242, 254, 255, 256, 258, 259, 260, 264, 268, 273, 276, 277, 285, 290], "ζ = 1": [65, 65, 74, 74, 90, 118, 118, 121, 122, 122, 124, 127, 133, 155, 157, 157, 157, 163, 168, 169, 181, 181, 202, 212, 242, 242, 255, 255, 255, 257, 258, 258, 263, 269, 269, 274, 274, 285, 288]}, "(ζ, ζ, ζ)": {"ζ = 0": [0, 0, 0, 94, 94, 94, 103, 103, 103, 135, 135, 135, 143, 143, 143, 153, 153, 174, 174, 190, 190, 190, 203, 242, 242, 242, 242, 259, 259, 260, 260, 260, 273, 273, 275, 280, 280, 281, 293], "ζ = 1/4*": [28, 28, 60, 87, 87, 97, 103, 111, 111, 133, 133, 141, 141, 146, 146, 155, 155, 171, 171, 182, 187, 187, 203, 224, 242, 242, 253, 257, 257, 258, 260, 260, 270, 270, 276, 278, 278, 283, 292], "ζ = 1/2": [45, 45, 76, 76, 92, 93, 114, 119, 119, 130, 130, 132, 145, 149, 149, 158, 158, 167, 167, 173, 184, 184, 203, 213, 241, 241, 256, 256, 256, 256, 260, 260, 265, 265, 276, 276, 276, 286, 290]}}, "density_of_states": {"bin_width_cm-1": 20, "percent_of_modes": [0, 1, 3, 5, 5, 9, 7, 14, 7, 5, 5, 0, 20, 13, 5]}, "mean_frequency_cm-1": 184, "mean_frequency_by_element_cm-1": {"Co": 231, "Sn": 145, "Se": 166}, "debye_temperature_of_the_mean_frequency_K": 353, "widest_gap_cm-1": 12, "branch_groups": [{"branches": 22, "range_cm-1": [0, 190], "kinetic_energy_percent": {"Se": 78, "Co": 13}}, {"branches": 1, "range_cm-1": [202, 203], "kinetic_energy_percent": {"Se": 99}}, {"branches": 16, "range_cm-1": [210, 293], "kinetic_energy_percent": {"Co": 57, "Se": 37}}], "zero_point_energy_meV_per_atom": 34.3, "vibrational_free_energy_meV_per_atom": {"50 K": 34, "100 K": 31, "200 K": 14, "298 K": -14, "600 K": -141, "1000 K": -368}, "vibrational_entropy_J_per_K_mol_atoms": {"50 K": 2.8, "100 K": 9.7, "200 K": 22.4, "298 K": 31.3, "600 K": 48.0, "1000 K": 60.6}, "isochoric_heat_capacity_J_per_K_mol_atoms": {"50 K": 5.9, "100 K": 14.5, "200 K": 21.3, "298 K": 23.2, "600 K": 24.5, "1000 K": 24.8}, "isochoric_specific_heat_at_298_K_J_per_g_K": 0.305, "mean_on_site_force_constant_N_per_m": {"Co": 202, "Sn": 182, "Se": 146}, "rms_displacement_along_one_axis_at_298_K_Å": {"Co": 0.081, "Sn": 0.084, "Se": 0.086}, "rms_displacement_along_one_axis_at_0_K_Å": {"Co": 0.04, "Sn": 0.036, "Se": 0.04}}, "ground_state": {"method": "r²SCAN", "program": "dft", "energy_above_hull_meV_per_atom": 32, "magnetic_order": "none"}, "notes_on_the_results": {"notes": ["The optical frequencies at Γ are without the shift of the longitudinal modes, which takes none above the highest.", "The zone's boundary is listed only where a wave doubles the cell. The softest mode there has 65% of its kinetic energy on Se, 23% on Co and 12% on Sn, and moves the atoms mostly across the wavevector. Se moves furthest.", "The remaining notes are on the crystal's structure and ground state.", "At its size, the gap in r²SCAN is typically 20 to 40% too narrow, by our tests, and can be under half the real one."]}, "run_times": {"this_property": ["r²SCAN single point (13 atoms, 6×6×6 k-mesh): 37 s on 4 vCPUs (Intel Xeon).", "r²SCAN single point, 23 runs: from 20 s (13 atoms, 6×6×6 k-mesh) to 3.7 min (26 atoms, 108 k-points) on 16 vCPUs, summing to 32 min.", "r²SCAN DFPT permittivity and Born charges with their ground state (13 atoms, 5×5×5 k-mesh, 7×7×7 k-mesh for the density and further k-points of its own for the field's response): 38 s on 16 vCPUs (AMD EPYC).", "phonopy, phonon spectrum and thermal properties from given force constants (13 atoms): 2 s on 4 vCPUs (AMD EPYC).", "phonopy, phonon density of states from given force constants (13 atoms): 1 s on 4 vCPUs (AMD EPYC).", "phonopy, phonon dispersion from given force constants (13 atoms): 1 s on 4 vCPUs (AMD EPYC).", "Together these used 8.7 vCPU-hours."]}}